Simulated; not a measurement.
{"formula": "Sc2Zr4C3S3", "space_group": "C2/c", "property": "Bader charges", "method": {"name": "r²SCAN, with Bader's analysis of the density", "program": "our DFT code", "known_error": "In our tests on over 100 crystals, our DFT code's and VASP's mean charges of an element differed by 0.01 e in the median, and by about 0.3 e at most, in perchlorates, where our DFT code's match a calculation with all the electrons."}, "notes": ["A Bader charge is not an oxidation state: in a salt it's usually smaller, and in an alloy it also counts how the atoms share the space.", "Our own script averages the atoms' charges, and gives any maximum of the density on a bond between two like atoms of a non-metal or metalloid to those atoms.", "Electrons between the atoms, as in an electride, count as an atom's unless the density has a maximum there."], "values": {"mean_charges_e": {"Sc": 1.7, "Zr": 1.86, "C": -2.2, "S": -1.41}, "mean_basin_volumes_Å3": {"Sc": 9.8, "Zr": 12.7, "C": 16.1, "S": 22.1}}, "structure": {"cell": {"a": 10.288, "b": 5.941, "c": 12.586, "beta": 105.83}, "sites": [["Sc", "8f", 0.0469, 0.0818, 0.897], ["Zr", "8f", 0.1165, 0.4127, 0.1005], ["Zr", "8f", 0.2183, 0.4187, 0.3996], ["C", "4c", 0.25, 0.25, 0], ["C", "8f", 0.0842, 0.2526, 0.5], ["S", "4e", 0, 0.5861, 0.25], ["S", "8f", 0.1653, 0.082, 0.2503]], "relaxed_in": "r²SCAN", "starting_structure": "a calculated one from the Open Quantum Materials Database"}, "ground_state": {"method": "r²SCAN", "program": "our DFT code", "energy_above_hull_meV_per_atom": 17, "magnetic_order": "none"}, "run_times": {"this_property": ["Our DFT code, r²SCAN single point with Bader charges (24 atoms, 240 k-points): 42 s on 16 vCPUs (Intel Xeon)."]}}